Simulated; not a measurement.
{"formula": "TiS3", "space_group": "P2_1/m", "property": "the optical frequencies, with the atoms that move in each", "method": {"name": "lattice dynamics at Γ, starting from the crystal as relaxed in vdW-DF-cx", "program": "VASP 6.6.1", "run_in": "vdW-DF-cx", "as_run": ["VASP calculated the vibrations at Γ from displacements in vdW-DF-cx, for the relaxed crystal."], "in_general": "The harmonic frequencies at the zone centre of the primitive cell are calculated in the ground state's own method and magnetic order, for a metal or an insulator. They leave out the longitudinal shift, anharmonicity and the rest of the zone, so they can't show that a crystal is stable. Against 15 or more crystals' measurements, r²SCAN's and HSE06's highest frequency was typically 2 or 3% off, more if soft. Our DFT code gives the force constants, or VASP the forces on displaced atoms, from which our own scripts take them. The scripts impose the crystal's symmetry and the acoustic sum rule, and find the modes."}, "notes": ["VASP calculated the vibrations at Γ from displacements in vdW-DF-cx, for the relaxed crystal."], "values": {"lowest_optical_vibration_at_Γ_in_cm⁻¹": 82, "highest_vibration_at_Γ_without_the_longitudinal_shift_in_cm⁻¹": 533}, "structure": {"cell": {"a": 4.937, "b": 3.374, "c": 8.731, "beta": 97.35}, "sites": [["Ti", "2e", 0.2154, 0.25, 0.3459], ["S", "2e", 0.0344, 0.25, 0.8239], ["S", "2e", 0.6188, 0.25, 0.8284], ["S", "2e", 0.7379, 0.25, 0.4485]], "relaxed_in": "vdW-DF-cx", "starting_structure": "a measured one from the Crystallography Open Database"}, "notes_on_the_results": {"notes": ["Optical vibrations at Γ in cm⁻¹, each with the element that has the largest share of its kinetic energy: 82 (95% S), 89 (100% S), 94 (92% S), 97 (100% S), 119 (71% S), 130 (61% S), 176 (71% S), 192 (93% S), 211 (100% S), 218 (100% S), 271 (67% Ti), 271 (65% Ti), 289 (91% S), 292 (86% S), 298 (78% S), 316 (53% S), 339 (59% Ti), 366 (55% S), 396 (51% S), 529 (97% S), 533 (96% S). In a polar crystal these are the transverse frequencies.", "Each element's frequency in cm⁻¹, if one of its atoms moved in every primitive cell, all in step, with the other atoms held, as a root mean square over sites and directions: Ti 268 and S 265. That leaves out the forces between an atom and its own copies, the nearest 3.4 Å away, so an atom that moved alone could be far faster. The root mean square of all the frequencies at Γ, with the three acoustic ones as zero, is 266 cm⁻¹."]}, "run_times": {"this_calculation": ["VASP, vdW-DF-cx forces in one displaced cell for Γ phonons, 16 runs (8 atoms, 288 k-points): 1.9 to 4.2 min each on 16 vCPUs, summing to 53 min."]}}